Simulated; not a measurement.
{"formula": "Ba2CuZn2P3", "space_group": "P6_3/mmc", "property": "spin–orbit splittings at the band edges", "method": {"name": "r²SCAN with spin–orbit coupling", "program": "dft", "known_error": "In our tests on 11 semiconductors with no atom heavier than tellurium, r²SCAN's split-off energies were typically 5% under the measured ones (in Carrier and Wei, arXiv:cond-mat/0403409), while its gaps are usually too narrow, and its spin splittings have had only one test against measurement (Sakano et al., arXiv:1205.3005)."}, "notes": ["The bands, and so the gap, were made self-consistent with spin–orbit coupling, with no atom moved.", "The crystal has an inversion, which with time reversal keeps every level twofold, so no band's spins are split."], "caution": "The crystal's structure or ground state is in some doubt; see the notes after the results.", "structure": {"cell": {"a": 4.163, "c": 24.064}, "sites": [["Ba", "4e", 0, 0, 0.1541], ["Cu", "2c", "1/3", "2/3", 0.25], ["Zn", "4f", "1/3", "2/3", 0.5383], ["P", "2d", "1/3", "2/3", 0.75], ["P", "4f", "1/3", "2/3", 0.0654]], "relaxed_in": "r²SCAN", "starting_structure": "a calculated one, made by putting other elements into a structure from the Materials Project or the Crystallography Open Database and relaxing it with the learned potential PET-OMat"}, "values": {"r²SCAN_gap_without_the_coupling_eV": 0.1, "r²SCAN_gap_with_the_coupling_eV": 0.08, "valence_top_at": "Γ", "conduction_bottom_at": "M", "valence_spin_splitting_meV": 0, "valence_spin_splitting_coefficient_α_eV_Å": 0, "conduction_spin_splitting_meV": 0, "conduction_spin_splitting_coefficient_α_eV_Å": 0}, "ground_state": {"method": "r²SCAN", "program": "dft", "energy_above_hull_meV_per_atom": 27, "magnetic_order": "none"}, "notes_on_the_results": {"notes": ["Without the coupling, neither edge is a threefold level that lies clear of the other bands, so no split-off energy is given.", "The remaining notes are on the crystal's structure and ground state.", "In r²SCAN, a gap as narrow as this crystal's is often half the real one, or less."]}, "run_times": {"this_property": ["r²SCAN+SOC single point with band energies (16 atoms, 98 k-points, with a search for the band edges over many further k-points): 22 s on 16 vCPUs (AMD EPYC)."]}}